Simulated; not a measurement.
{"formula": "C24H16HgMn2N4S6Sb2", "space_group": "P-1", "property": "electric field gradients and quadrupole couplings", "method": {"name": "r²SCAN+rVV10", "program": "dft", "known_error": "These runs use the DFT code's usual PAW data, as the ground state did."}, "notes": ["The gradients are for atoms at rest. Vzz is the tensor's principal value of largest size. A coupling is the size of eQVzz/h, for the isotope's tabulated quadrupole moment Q (Stone, IAEA, INDC(NDS)-0833, 2021). A site's number counts its element's sites in the structure's order.", "Spin–orbit coupling is left out, which can move the gradients at and beside Hg and Sb. In our tests it moved some heavy elements' by next to nothing, and Bi's in Bi₂Se₃ by over half.", "We haven't compared a gradient at Hg with measurement, so the known error doesn't cover it.", "The gradients are those of the magnetic state, whose order, uneven filling of the orbitals or slight distortion can give a site a gradient or an asymmetry that the structure's symmetry forbids. Where it makes a site's atoms differ, the largest is given. An NQR line leaves out the hyperfine field of that order, which would split it.", "Our tests had no ²H, and no ¹⁴N in a molecule. Where water or a CH₃, NH₃ or NH₄ group turns, a measured coupling is an average, and can be far smaller.", "The remaining notes are on the crystal's structure and ground state.", "Without a U, the gap in r²SCAN+rVV10 of a compound with moments on an open d shell can be several times too narrow.", "r²SCAN+rVV10 can choose the wrong magnetic order, or give one to a crystal that really has none."], "caution": "Some of these results are doubtful; see the notes after them.", "values": {"sites": {"N1": {"Vzz_1e21_V_per_m2": -7.6, "asymmetry": 0.19, "isotope": "14N", "quadrupole_coupling_size_MHz": 3.76, "highest_NQR_line_MHz": 3.0}, "N2": {"Vzz_1e21_V_per_m2": -7.63, "asymmetry": 0.2, "isotope": "14N", "quadrupole_coupling_size_MHz": 3.77, "highest_NQR_line_MHz": 3.01}, "H1": {"Vzz_1e21_V_per_m2": 2.7, "asymmetry": 0.06, "isotope": "2H", "quadrupole_coupling_size_MHz": 0.186, "highest_NQR_line_MHz": 0.142}, "H2": {"Vzz_1e21_V_per_m2": 2.63, "asymmetry": 0.07, "isotope": "2H", "quadrupole_coupling_size_MHz": 0.182, "highest_NQR_line_MHz": 0.14}, "H3": {"Vzz_1e21_V_per_m2": 2.77, "asymmetry": 0.05, "isotope": "2H", "quadrupole_coupling_size_MHz": 0.191, "highest_NQR_line_MHz": 0.146}, "H4": {"Vzz_1e21_V_per_m2": 2.69, "asymmetry": 0.08, "isotope": "2H", "quadrupole_coupling_size_MHz": 0.186, "highest_NQR_line_MHz": 0.143}, "H5": {"Vzz_1e21_V_per_m2": 2.65, "asymmetry": 0.06, "isotope": "2H", "quadrupole_coupling_size_MHz": 0.183, "highest_NQR_line_MHz": 0.14}, "H6": {"Vzz_1e21_V_per_m2": 2.59, "asymmetry": 0.05, "isotope": "2H", "quadrupole_coupling_size_MHz": 0.179, "highest_NQR_line_MHz": 0.137}, "H7": {"Vzz_1e21_V_per_m2": 2.62, "asymmetry": 0.07, "isotope": "2H", "quadrupole_coupling_size_MHz": 0.181, "highest_NQR_line_MHz": 0.139}, "H8": {"Vzz_1e21_V_per_m2": 2.77, "asymmetry": 0.06, "isotope": "2H", "quadrupole_coupling_size_MHz": 0.191, "highest_NQR_line_MHz": 0.147}, "Mn": {"Vzz_1e21_V_per_m2": 3.15, "asymmetry": 0.73, "isotope": "55Mn", "quadrupole_coupling_size_MHz": 25.2, "highest_NQR_line_MHz": 6.96}, "Hg": {"Vzz_1e21_V_per_m2": -66.5, "asymmetry": 0.11, "Vzz_axis": "towards a neighbouring S", "isotope": "201Hg", "quadrupole_coupling_size_MHz": 622, "highest_NQR_line_MHz": 312}, "C1": {"Vzz_1e21_V_per_m2": 3.63, "asymmetry": 0.16}, "C2": {"Vzz_1e21_V_per_m2": 3.7, "asymmetry": 0.25}, "C3": {"Vzz_1e21_V_per_m2": 3.11, "asymmetry": 0.36}, "C4": {"Vzz_1e21_V_per_m2": 3.1, "asymmetry": 0.12}, "C5": {"Vzz_1e21_V_per_m2": 3.55, "asymmetry": 0.59}, "C6": {"Vzz_1e21_V_per_m2": 3.29, "asymmetry": 0.35}, "C7": {"Vzz_1e21_V_per_m2": 2.39, "asymmetry": 0.8}, "C8": {"Vzz_1e21_V_per_m2": 3.01, "asymmetry": 0.11}, "C9": {"Vzz_1e21_V_per_m2": 2.52, "asymmetry": 0.8}, "C10": {"Vzz_1e21_V_per_m2": 4.17, "asymmetry": 0.13}, "C11": {"Vzz_1e21_V_per_m2": 3.55, "asymmetry": 0.55}, "C12": {"Vzz_1e21_V_per_m2": 3.02, "asymmetry": 0.19}, "Sb": {"Vzz_1e21_V_per_m2": -31.4, "asymmetry": 0.45, "isotope": "121Sb", "quadrupole_coupling_size_MHz": 412, "highest_NQR_line_MHz": 119}, "S1": {"Vzz_1e21_V_per_m2": -12.8, "asymmetry": 0.95, "isotope": "33S", "quadrupole_coupling_size_MHz": 21.4, "highest_NQR_line_MHz": 12.2}, "S2": {"Vzz_1e21_V_per_m2": 13.9, "asymmetry": 0.16, "isotope": "33S", "quadrupole_coupling_size_MHz": 23.4, "highest_NQR_line_MHz": 11.7}, "S3": {"Vzz_1e21_V_per_m2": 12.4, "asymmetry": 0.06, "isotope": "33S", "quadrupole_coupling_size_MHz": 20.8, "highest_NQR_line_MHz": 10.4}}}, "structure": {"cell": {"a": 7.669, "b": 8.43, "c": 11.457, "alpha": 106.92, "beta": 93.15, "gamma": 101.51}, "sites": [["N", "2i", 0.2168, 0.5874, 0.7908], ["N", "2i", 0.4292, 0.7514, 0.6628], ["H", "2i", -0.0201, 0.171, 0.4275], ["H", "2i", 0.0956, 0.7055, 0.1437], ["H", "2i", 0.1136, 0.8462, 0.3676], ["H", "2i", 0.1241, 0.5746, 0.9525], ["H", "2i", 0.1594, 0.3294, 0.3098], ["H", "2i", 0.3871, 0.5863, 0.3065], ["H", "2i", 0.382, 0.0445, 0.3442], ["H", "2i", 0.4026, 0.1386, 0.5742], ["Mn", "2i", 0.4307, 0.8238, 0.8702], ["Hg", "1a", 0, 0, 0], ["C", "2i", 0.0112, 0.6463, 0.1992], ["C", "2i", 0.0219, 0.7241, 0.3236], ["C", "2i", 0.0731, 0.2911, 0.4751], ["C", "2i", 0.0855, 0.3566, 0.6055], ["C", "2i", 0.1101, 0.5101, 0.8545], ["C", "2i", 0.1721, 0.3788, 0.4094], ["C", "2i", 0.2047, 0.5138, 0.6682], ["C", "2i", 0.2943, 0.5372, 0.47], ["C", "2i", 0.3135, 0.6034, 0.5995], ["C", "2i", 0.3983, 0.6336, 0.4062], ["C", "2i", 0.4738, 0.1615, 0.3997], ["C", "2i", 0.4863, 0.215, 0.5282], ["Sb", "2i", 0.3827, 0.2472, 0.8773], ["S", "2i", 0.1488, 0.9702, 0.822], ["S", "2i", 0.341, 0.3448, 0.0891], ["S", "2i", 0.3697, 0.8864, 0.0942]], "relaxed_in": "r²SCAN+rVV10", "starting_structure": "a measured one from the Crystallography Open Database"}, "ground_state": {"method": "r²SCAN+rVV10", "program": "dft", "energy_above_hull_meV_per_atom": 160, "magnetic_order": "antiferromagnetic"}, "notes_on_the_results": {"notes": ["Where the asymmetry is near 1, Vzz's sign and axis say little."]}, "run_times": {"this_property": ["r²SCAN+rVV10 single point with electric field gradients (110 atoms, 30 k-points, spin-polarised): 18 min on 16 vCPUs (Intel Xeon)."]}}